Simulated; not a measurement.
{"formula": "YPdBi", "space_group": "F-43m", "property": "point defect", "of": {"defect": "Bi vacancy"}, "method": {"name": "r²SCAN supercell at one k-point, searched from several starting structures in PBEsol, corrected for its size, and set against HSE06's band edges", "program": "VASP 6.6.1, with our DFT code for the band edges and the permittivity, and pydefect 0.10.1 for the correction", "known_error": "This sort of defect wasn't checked systematically, but donors' levels deeper than 0.1 eV were 0.4 eV from measured ones on average, and anion vacancies' 0.6 eV; formation energies were 0.5 eV off for Schottky and Frenkel pairs, nearly all in halides, and a like calculation of neutral oxygen vacancies was 0.8 eV off."}, "notes": ["Charges from +3 to −1 were calculated, in a supercell of 48 atoms whose images lie 11.6 Å apart. There, at one mean-value k-point, away from Γ, VASP relaxed 13 defect structures with PBEsol, and then, with r²SCAN, the best at each charge that the defect held. A relaxation stops, often at its first step in the second functional, once it is predicted to gain under 4 meV more in the first or 8 meV in the second, and that gain is counted. One that runs out of steps may have up to 50 meV left. The size correction (after Kumagai and Oba) uses a static permittivity of 19.9, from our DFT code's perturbation theory with r²SCAN. That functional gives this crystal a direct gap of only 0.18 eV, so the permittivity is a rough one, from a coarse k-mesh that avoids the points of high symmetry.", "This method has missed carriers that trap themselves on low-spin Co in its oxides, so it may miss one on Pd here, and a level near a band edge may in truth be deeper.", "The remaining notes are on the crystal's structure and ground state.", "The ground state's two gaps alone don't show whether spin–orbit coupling has inverted the bands.", "Without spin–orbit coupling, the gap in r²SCAN of a compound of Pb, Bi or Po can be far wider than the real one, as it is in PbTe and Bi₂Te₃.", "With spin–orbit coupling a gap in r²SCAN is usually too narrow, unless the bands are inverted, so it needn't be nearer the real one than the gap without."], "caution": "Some of these results are doubtful; see the notes after them.", "values": {"host_band_gap_eV": 0.3, "stable_charges": [1, 0], "transition_levels": [{"charges": "+1/0", "above_valence_band_eV": 0.08, "below_conduction_band_eV": 0.22}], "formation_energy_with_fermi_level_at_valence_band_top_eV": {"+2": 3.55, "+1": 2.88, "0": 2.96}, "formation_energy_with_fermi_level_in_mid_gap_eV": 2.96, "growth_for_these_energies": {"favours_the_defect": "most", "chemical_potentials_from_elements_at_0_K_eV": {"Bi": -1.28}, "in_equilibrium_with": ["solid YBi from the Materials Project", "solid Y₃Pd₅ from Alexandria"]}, "opposite_growth": {"chemical_potentials_from_elements_at_0_K_eV": {"Bi": 0.0}, "in_equilibrium_with": ["elemental Bi"], "adds_to_formation_energy_eV": 1.28}, "unpaired_electrons": {"+1": 0, "0": 1}}, "structure": {"cell": {"a": 6.686}, "sites": [["Y", "4a", 0, 0, 0], ["Pd", "4c", 0.25, 0.25, 0.25], ["Bi", "4b", 0.5, 0.5, 0.5]], "relaxed_in": "r²SCAN", "starting_structure": "a calculated one from the Materials Project"}, "ground_state": {"method": "r²SCAN", "program": "our DFT code", "energy_above_hull_meV_per_atom": 0, "magnetic_order": "none"}, "notes_on_the_results": {"notes": ["Aligned by the mean electrostatic potential, HSE06's valence-band top lies 0.10 eV below r²SCAN's, and its conduction-band bottom 0.04 eV above r²SCAN's, whose gap is 0.17 eV with the supercell's settings. These values leave out spin–orbit coupling, which narrows the ground state's gap by 0.12 eV. Unless it is said below, a deep level stays put while those edges move, so its depth changes by that edge's shift.", "At a charge of 0 the electron has a wide orbital made of the band's own states, so that electron's energy is counted from the conduction-band bottom, and moves with it from r²SCAN to HSE06.", "At a charge of +1, its 4 nearest Pd (at first 2.90 Å away) move about 0.1 Å outwards, and its 6 nearest Y (at first 3.34 Å away) move by under 0.05 Å on average. At a charge of 0, with one unpaired electron and 53% of the atoms' spin on four Y and one Pd, its 4 nearest Pd (at first 2.90 Å away) move about 0.05 Å outwards, and its 6 nearest Y (at first 3.34 Å away) move about 0.05 Å inwards.", "With the Fermi level at the valence-band top, the formation energy is 4.45 eV at a charge of +3 and 3.28 eV at −1. By these runs those charges are never stable, and in a larger cell the defect may not keep them.", "At a charge of +2, where it isn't stable, the last carriers may be the band's own, which only so small a cell holds near the defect. The level (+1/0) lies so near the valence-band top that the charge +1 may not be stable."]}, "run_times": {"this_property": ["Our DFT code, r²SCAN single point (3 atoms, 5×5×5 k-mesh): 5 s on 4 vCPUs (AMD EPYC).", "Our DFT code, HSE06 single point with band energies, 4 runs (3 atoms, 6×6×6 k-mesh): from 14 s (bands at 1 k-point) to 19 s (bands at 2 k-points) on 16 vCPUs (AMD EPYC), summing to 68 s.", "Our DFT code, r²SCAN single point with band energies (3 atoms, 6×6×6 k-mesh, bands at 4 k-points): 6 s on 4 vCPUs (AMD EPYC).", "Our DFT code, r²SCAN DFPT permittivity and Born charges with their ground state (3 atoms, 5×5×5 k-mesh): 35 s on 4 vCPUs (AMD EPYC).", "Our DFT code, r²SCAN DFPT Γ-point phonons with their ground state (3 atoms, 5×5×5 k-mesh): 47 s on 4 vCPUs (AMD EPYC).", "pydefect, finite-size charge corrections, 14 runs: 1 to 3 s each on 4 vCPUs, summing to 27 s.", "Its runs, timed or not, include those on the perfect crystal, and any on an element, but not those behind its hull of competing phases."]}}